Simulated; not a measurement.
{"formula": "Re2P5", "space_group": "P-1", "property": "orbital make-up of the electronic states", "method": {"name": "r²SCAN, with Löwdin's projections of the states", "program": "our DFT code", "known_error": "In our tests on 61 crystals, our DFT code and VASP agreed within 0.05 eV on a centre and 1 point on a share nine times in ten, but another choice of orbitals often changes a share by 10 to 60% of itself, and typically moves a centre by 0.1 eV, or by 0.3 for an early metal's d and 0.7 for a metal's p."}, "notes": ["Our DFT code projects the states on free atoms' orbitals, made orthogonal by Löwdin's method, and our own script averages over energy, so counts and shares are approximate.", "A shell's centre is the mean energy of the middle 80% of its filled states, over all its element's atoms, and its marks are the means around their 10% and 90% points. Its count includes its share of the bonds, so a formally empty shell has one too.", "Energies are from the valence-band top, and states are counted down to −12 eV, or −17 for P 3p. A shell may have gaps between its marks, so its centre is a mean and needn't be a level. Weight in a distant band can pull a mark far out, and the centre too.", "The shares of the highest filled and the lowest empty state are means over any states that are degenerate with them. Those within 0.3 eV can differ, since a flatter band nearby can outweigh that state.", "The rest of the states lies in shells that aren't named, such as most elements' outer s, or in no orbital, as between the atoms. Most metals' empty p shells aren't projected on, so their neighbours' counts and shares take in part of that weight.", "These states are calculated without spin–orbit coupling, which would split Re 5d."], "values": {"filled_shells": {"Re 5d": {"electrons_per_atom": 6.1, "centre_eV": -3.25, "lower_mark_eV": -7.1, "upper_mark_eV": -0.9}, "P 3p": {"electrons_per_atom": 3.4, "centre_eV": -4.73, "lower_mark_eV": -9.6, "upper_mark_eV": -1.8}}, "shares_within_0.3_eV_of_the_valence_band_top_percent": {"Re 5d": 75, "P 3p": 18, "the rest": 7}, "shares_within_0.3_eV_of_the_conduction_band_bottom_percent": {"Re 5d": 61, "P 3p": 25, "the rest": 14}, "shares_of_the_highest_filled_state_percent": {"Re 5d": 77, "P 3p": 16, "the rest": 7}, "shares_of_the_lowest_empty_state_percent": {"Re 5d": 71, "P 3p": 21, "the rest": 8}}, "structure": {"cell": {"a": 7.35, "b": 8.251, "c": 8.363, "alpha": 69.77, "beta": 67.88, "gamma": 87.07}, "sites": [["Re", "2i", 0.0566, 0.0879, 0.0976], ["Re", "2i", 0.1786, 0.5204, 0.2502], ["Re", "2i", 0.3037, 0.142, 0.7103], ["Re", "2i", 0.4258, 0.5783, 0.8577], ["P", "2i", 0.0228, 0.7823, 0.168], ["P", "2i", 0.108, 0.4158, 0.0479], ["P", "2i", 0.1364, 0.0403, 0.3679], ["P", "2i", 0.1607, 0.584, 0.5208], ["P", "2i", 0.2703, 0.8441, 0.7401], ["P", "2i", 0.281, 0.2532, 0.4034], ["P", "2i", 0.3188, 0.8354, 0.4648], ["P", "2i", 0.3755, 0.4517, 0.636], ["P", "2i", 0.3986, 0.0858, 0.9533], ["P", "2i", 0.4651, 0.6917, 0.056]], "relaxed_in": "r²SCAN", "starting_structure": "a measured one from the Crystallography Open Database"}, "ground_state": {"method": "r²SCAN", "program": "our DFT code", "energy_above_hull_meV_per_atom": 0, "magnetic_order": "none"}, "notes_on_the_results": {"notes": ["The remaining notes are on the crystal's structure and ground state.", "At its size, the gap in r²SCAN is typically 20 to 40% too narrow, by our tests, and can be under half the real one."]}, "run_times": {"this_property": ["Our DFT code, r²SCAN single point with density of states (28 atoms, 80 k-points, 8×8×8 k-mesh for the density of states): 2.2 min on 16 vCPUs (AMD EPYC)."]}}